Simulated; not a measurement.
{"formula": "La2Ag12Al5", "space_group": "R-3m", "property": "orbital make-up of the electronic states", "method": {"name": "r²SCAN, with Löwdin's projections of the states", "program": "our DFT code", "known_error": "In our tests on 61 crystals, our DFT code and VASP agreed within 0.05 eV on a centre and 1 point on a share nine times in ten, but another choice of orbitals often changes a share by 10 to 60% of itself, and typically moves a centre by 0.1 eV, or by 0.3 for an early metal's d and 0.7 for a metal's p."}, "notes": ["Our DFT code projects the states on free atoms' orbitals, made orthogonal by Löwdin's method, and our own script averages over energy, so counts and shares are approximate.", "A shell's centre is the mean energy of the middle 80% of its filled states, over all its element's atoms, and its marks are the means around their 10% and 90% points. Its count includes its share of the bonds, so a formally empty shell has one too.", "Energies are from the Fermi level, and states are counted down to −12 eV, or −17 for La 5d and Al 3p. A shell may have gaps between its marks, so its centre is a mean and needn't be a level. Weight in a distant band can pull a mark far out, and the centre too.", "Densities of states are of both spins, and are converged to about 5%, except beside narrow peaks and in dips. Those at the Fermi level are averaged over about 0.1 eV, so beside a steep edge they take in its tail.", "The rest of the states lies in shells that aren't named, such as most elements' outer s, or in no orbital, as between the atoms. Most metals' empty p shells aren't projected on, so their neighbours' counts and shares take in part of that weight.", "The d shell of La is wide enough to take in part of the neighbours' states, so its weight in the filled states and at the Fermi level can be too high.", "The f shell of La is empty in the free atom, so its count is mixed in from other states, and its weight in the filled states and at the Fermi level depends much on the projection."], "values": {"filled_shells": {"La 5d": {"electrons_per_atom": 2.2, "centre_eV": -2.02, "lower_mark_eV": -5.8, "upper_mark_eV": -0.2}, "La 4f": {"electrons_per_atom": 0.1, "centre_eV": -2.17, "lower_mark_eV": -5.7, "upper_mark_eV": -0.2}, "Ag 4d": {"electrons_per_atom": 9.8, "centre_eV": -5.14, "lower_mark_eV": -6.3, "upper_mark_eV": -3.9}, "Al 3p": {"electrons_per_atom": 2.5, "centre_eV": -3.38, "lower_mark_eV": -7.0, "upper_mark_eV": -0.6}}, "states_at_the_fermi_level_per_eV_per_atom": 0.43, "mean_states_per_eV_per_atom_in_ranges_from_the_fermi_level": {"−1.5 to 0 eV": 0.4, "−0.3 to 0 eV": 0.42, "0 to 0.3 eV": 0.37, "0 to 1.5 eV": 0.35}, "shares_at_the_fermi_level_percent": {"La 5d": 36, "Al 3p": 21, "Ag 4d": 9, "La 4f": 2, "the rest": 33}, "states_at_the_fermi_level_per_eV_per_atom_of_its_element": {"La 5d": 1.44, "La 4f": 0.08, "Ag 4d": 0.057, "Al 3p": 0.34}}, "structure": {"cell": {"a": 9.484, "c": 13.921}, "sites": [["La", "6c", 0, 0, 0.3404], ["Ag", "18f", 0.2961, 0, 0], ["Ag", "18h", 0.1612, 0.8388, 0.1822], ["Al", "6c", 0, 0, 0.0963], ["Al", "9d", 0.5, 0, 0.5]], "relaxed_in": "r²SCAN", "starting_structure": "a calculated one from the Alexandria database"}, "ground_state": {"method": "r²SCAN", "program": "our DFT code", "energy_above_hull_meV_per_atom": 40, "magnetic_order": "none"}, "notes_on_the_results": {"notes": ["Within 1.5 eV of the Fermi level the density of states, per eV and atom and averaged over about 0.1 eV, is highest (0.52) at the upper end of that range. Within 1.5 eV of the Fermi level it is lowest (0.25) at +1.00 eV."]}, "run_times": {"this_property": ["Our DFT code, r²SCAN single point with density of states (19 atoms, 5×5×5 k-mesh, 10×10×10 k-mesh for the density of states): 34 s on 16 vCPUs (AMD EPYC)."]}}